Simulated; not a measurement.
{"material": "amorphous SiO₂/largely crystalline HfO₂ with an oxide layer of 50% Lu and 50% Nb", "family": "dipole layers between amorphous silica and largely crystalline hafnia", "design": {"dopant": "Nb", "codopant": "Lu", "share": 50}, "added_cations_1e14_per_cm2": {"Lu": 3.63, "Nb": 3.63}, "method": "Learned potentials made this structure. NEP89 quenched the two films, and PET-MAD relaxed them, and then, with every mass set to 25 u, melted the middle of the stack at 5000 K, held it at 3200 K for 4.5 ps, cooled it to 1400 K in 9 ps and then to 100 K, and relaxed it. r²SCAN at 500 eV (PAW, Γ point, dipole correction) then relaxed it for up to 12 steps, towards 0.12 eV/Å. Atoms tagged 0 stayed where the potentials put them, and those tagged 2 moved as one body. The undoped stacks' and crystalline oxides' values were calculated beforehand in the DFT code, with the same PAW files. A threshold shift is the vacuum step of a blank, which is the same stack with a layer of HfO₂, less this stack's.", "check_against_measurements": "This method missed its check: for six elements, differences between mean shifts were 0.32 V off, where 0.25 was allowed and predicting no change gives 0.44. That supports a large change's direction, and not its size. The other quantities are unchecked. No measured shift was compared for Lu. No measured shift was compared for Nb.", "limits": "There is no silicon channel, gate metal or fixed charge, and the layer was put at the interface by hand. The potentials have no explicit long-range electrostatics. PET-MAD's energies favour large dipoles more than r²SCAN's do, so it probably exaggerates differences between layers. The slab's free faces can set its gap. The melt's height is fixed by an assumed volume for each oxide, which the added thickness mostly repeats.", "note": "This is one small glass. Its step scatters from glass to glass by 0.6 to 1.2 V, depending on the layer, so only the mean of many is a prediction. A state's shares are as the DFT code divides it among the atoms, and another division would give other shares.", "zero_of_the_shifts": "The blank only adds HfO₂ to HfO₂, which should shift nothing, yet its vacuum step lies 0.26 ± 0.05 V from that of the stack with no layer, for an unknown cause. So the zero of these shifts is unsure by about that much, and those from the blank were mostly more negative than the measured ones.", "threshold_shift_of_all_cells_V": {"mean": 0.104, "standard_error": 0.074, "cells": 128, "mean_from_the_stack_with_no_layer": 0.369}, "r2SCAN": {"vacuum_step_hafnia_less_silica_eV": -2.204, "slab_gap_eV": 3.686, "highest_filled_state_shares": {"Si": 0.03, "O": 0.91, "Hf": 0.01, "Lu": 0.05, "Nb": 0.0}, "lowest_empty_state_shares": {"Si": 0.02, "O": 0.32, "Hf": 0.01, "Lu": 0.01, "Nb": 0.64}, "threshold_shift_V": 0.598, "largest_force_left_eV_per_angstrom": 0.109, "dopants": {"Lu": {"effective_coordination_number": 4.97, "oxygen_bond_angstrom": 2.177, "share_of_its_oxygens_on_Si": 0.41, "share_of_its_oxygens_on_Hf": 0.18}, "Nb": {"effective_coordination_number": 4.12, "oxygen_bond_angstrom": 1.872, "share_of_its_oxygens_on_Si": 0.41, "share_of_its_oxygens_on_Hf": 0.18}}, "Si_O_Si_bridges": 40, "oxygens_on_one_Si": 16, "O_O_bonds": 0}, "structure_from_the_learned_potentials": {"cell_angstrom": [10.5, 10.5, 30.0], "elements": "Si Si O O Si O O Si O Si Si Si O O O O Si Si O O O O Si O O O O O Si O Si O O O O O Si O Si O Si O O O O O O O O O Si O Si Si Si Si O Si O O O O O Si Si O O O O O O Si O Hf O Hf O O O O O O O O O Hf O Hf Hf O O O O O O Hf Hf O Hf Hf O O O O O O Hf Hf O Hf Hf Hf O O Hf O Hf O O Hf O Hf O O Hf Hf O Hf O O O O O O Hf O O O O Hf O Hf O O O Lu O O O O O Lu O O Nb O Nb Nb O Nb O O O Lu O O Lu O", "tags": "011000010001101000101101010110100101011010111000000101110001111011010101222121111121211212211212111121122221112122212222222212112221112211221111111111111111111111111111", "positions_angstrom": [[4.136, 7.156, 6.541], [6.687, 9.665, 11.875], [7.841, 2.932, 11.552], [8.192, 3.64, 8.86], [0.783, 10.255, 6.193], [3.46, 0.611, 9.225], [5.888, 6.121, 8.76], [4.021, 6.377, 11.812], [10.328, 5.417, 8.138], [1.398, 2.364, 6.687], [1.23, 7.497, 6.112], [2.271, 7.631, 13.967], [9.868, 9.598, 11.264], [1.045, 3.868, 6.263], [2.508, 2.877, 10.152], [9.166, 0.664, 9.058], [3.33, 0.616, 7.618], [4.938, 7.411, 9.157], [5.239, 5.959, 12.727], [4.761, 0.127, 7.079], [6.296, 5.265, 16.229], [2.727, 6.934, 12.604], [5.347, 4.935, 7.738], [3.537, 1.113, 11.809], [4.253, 4.158, 8.647], [5.897, 0.369, 20.924], [7.31, 9.97, 7.294], [0.8, 6.371, 10.391], [8.978, 8.401, 10.646], [4.71, 5.647, 6.422], [8.707, 3.576, 10.393], [0.608, 2.029, 8.068], [0.932, 1.259, 5.558], [1.144, 0.707, 10.342], [3.703, 7.352, 8.1], [3.434, 5.126, 10.966], [5.804, 9.42, 7.363], [5.033, 2.99, 10.779], [2.591, 5.594, 15.952], [8.168, 1.87, 6.913], [0.006, 1.502, 9.485], [9.794, 10.191, 6.79], [3.655, 9.277, 17.707], [6.125, 0.649, 11.451], [0.069, 5.214, 12.894], [0.265, 6.257, 5.669], [1.03, 7.616, 7.742], [5.348, 8.243, 6.294], [2.071, 10.156, 7.212], [5.714, 8.797, 8.866], [7.937, 3.423, 7.286], [10.113, 2.755, 10.389], [8.584, 0.428, 7.537], [2.645, 1.287, 10.442], [3.809, 3.831, 10.138], [10.156, 5.945, 11.518], [6.418, 3.913, 7.109], [10.377, 4.962, 6.576], [2.784, 7.264, 5.685], [4.459, 7.469, 10.677], [9.336, 7.329, 11.883], [7.378, 8.727, 10.743], [2.313, 4.359, 19.562], [0.256, 6.779, 8.907], [5.034, 1.818, 11.884], [3.598, 8.331, 14.604], [2.973, 2.084, 6.988], [9.45, 7.759, 9.246], [0.846, 8.879, 5.342], [9.038, 5.115, 10.734], [8.918, 4.305, 6.331], [2.974, 10.419, 16.731], [3.538, 0.376, 24.594], [10.157, 7.374, 23.13], [6.024, 2.124, 22.83], [6.461, 5.701, 20.641], [6.021, 5.624, 22.837], [2.536, 7.342, 20.0], [0.455, 9.222, 18.929], [8.511, 1.993, 19.782], [8.994, 7.798, 17.328], [5.376, 5.853, 18.951], [0.772, 9.122, 22.838], [7.705, 5.407, 13.955], [0.77, 5.625, 22.843], [9.475, 7.739, 19.219], [9.086, 0.326, 17.222], [2.244, 2.125, 24.222], [4.624, 0.286, 19.045], [8.786, 3.873, 24.599], [8.747, 2.13, 22.635], [1.636, 6.683, 15.13], [8.432, 9.591, 19.711], [3.5, 2.131, 22.638], [5.381, 7.358, 21.114], [10.157, 3.874, 23.127], [9.54, 3.826, 19.261], [7.244, 2.798, 16.947], [5.91, 4.143, 17.786], [6.693, 2.259, 20.661], [6.022, 9.123, 22.835], [7.55, 4.364, 19.38], [1.125, 8.689, 13.552], [3.498, 9.122, 22.641], [3.535, 3.874, 24.597], [8.744, 5.623, 22.642], [2.243, 5.623, 24.227], [1.59, 9.211, 20.716], [7.847, 7.159, 20.291], [6.787, 8.935, 20.722], [2.243, 9.122, 24.225], [9.851, 0.565, 19.214], [8.786, 0.377, 24.589], [8.784, 7.374, 24.6], [7.492, 9.122, 24.223], [0.167, 7.476, 21.021], [10.16, 0.374, 23.122], [6.345, 3.873, 24.648], [3.495, 5.623, 22.64], [7.494, 2.125, 24.219], [3.534, 7.373, 24.595], [4.91, 0.375, 23.124], [6.347, 0.376, 24.648], [1.095, 3.872, 24.654], [1.266, 5.67, 20.56], [7.492, 5.623, 24.225], [6.716, 0.495, 14.912], [2.332, 3.209, 17.961], [1.097, 0.375, 24.648], [1.094, 7.376, 24.658], [6.344, 7.374, 24.651], [3.636, 5.006, 14.909], [3.094, 10.317, 20.23], [8.884, 2.818, 14.471], [4.906, 3.874, 23.123], [8.746, 9.12, 22.64], [0.291, 2.395, 18.522], [0.223, 0.252, 20.994], [0.772, 2.126, 22.835], [4.907, 7.372, 23.124], [5.491, 2.206, 19.143], [4.041, 7.442, 18.664], [5.656, 3.909, 21.14], [1.531, 10.065, 16.25], [4.057, 0.233, 15.55], [5.506, 4.595, 14.211], [3.045, 1.193, 17.798], [6.165, 0.244, 17.593], [5.576, 2.469, 13.274], [1.637, 4.41, 16.58], [5.548, 9.087, 12.868], [7.791, 6.803, 15.789], [9.909, 0.163, 14.352], [10.374, 4.068, 20.993], [7.392, 1.01, 16.577], [9.442, 5.303, 15.947], [9.822, 9.263, 13.225], [9.308, 4.6, 14.302], [5.535, 8.898, 19.212], [5.155, 9.375, 14.73], [3.246, 6.469, 17.189], [6.176, 8.3, 15.729], [10.329, 5.764, 19.068], [7.71, 1.665, 13.174], [7.933, 10.044, 12.827], [4.135, 3.624, 17.329], [10.166, 9.288, 16.178], [9.125, 8.125, 14.583]]}, "structure_after_r2SCAN": {"cell_angstrom": [10.5, 10.5, 30.0], "elements": "Si Si O O Si O O Si O Si Si Si O O O O Si Si O O O O Si O O O O O Si O Si O O O O O Si O Si O Si O O O O O O O O O Si O Si Si Si Si O Si O O O O O Si Si O O O O O O Si O Hf O Hf O O O O O O O O O Hf O Hf Hf O O O O O O Hf Hf O Hf Hf O O O O O O Hf Hf O Hf Hf Hf O O Hf O Hf O O Hf O Hf O O Hf Hf O Hf O O O O O O Hf O O O O Hf O Hf O O O Lu O O O O O Lu O O Nb O Nb Nb O Nb O O O Lu O O Lu O", "tags": "011000010001101000101101010110100101011010111000000101110001111011010101222121111121211212211212111121122221112122212222222212112221112211221111111111111111111111111111", "positions_angstrom": [[4.136, 7.156, 6.541], [6.801, 9.704, 11.963], [7.847, 2.962, 11.569], [8.192, 3.64, 8.86], [0.783, 10.255, 6.193], [3.46, 0.611, 9.225], [5.888, 6.121, 8.76], [4.095, 6.356, 11.842], [10.328, 5.417, 8.138], [1.398, 2.364, 6.687], [1.23, 7.497, 6.112], [2.403, 7.63, 14.052], [9.983, 9.58, 11.341], [1.045, 3.868, 6.263], [2.53, 2.885, 10.162], [9.166, 0.664, 9.058], [3.33, 0.616, 7.618], [4.938, 7.411, 9.157], [5.319, 5.935, 12.753], [4.761, 0.127, 7.079], [6.459, 5.315, 16.367], [2.836, 6.92, 12.687], [5.347, 4.935, 7.738], [3.55, 1.124, 11.817], [4.253, 4.158, 8.647], [6.052, 0.44, 21.129], [7.31, 9.97, 7.294], [0.823, 6.358, 10.389], [9.058, 8.412, 10.714], [4.71, 5.647, 6.422], [8.713, 3.591, 10.393], [0.608, 2.029, 8.068], [0.932, 1.259, 5.558], [1.151, 0.725, 10.342], [3.703, 7.352, 8.1], [3.498, 5.095, 11.024], [5.804, 9.42, 7.363], [5.069, 2.953, 10.754], [2.757, 5.646, 16.113], [8.168, 1.87, 6.913], [0.008, 1.507, 9.48], [9.794, 10.191, 6.79], [3.802, 9.342, 17.883], [6.155, 0.651, 11.534], [0.123, 5.209, 12.907], [0.265, 6.257, 5.669], [1.03, 7.616, 7.742], [5.348, 8.243, 6.294], [2.071, 10.156, 7.212], [5.714, 8.797, 8.866], [7.937, 3.423, 7.286], [10.11, 2.757, 10.39], [8.584, 0.428, 7.537], [2.655, 1.294, 10.443], [3.842, 3.822, 10.145], [10.196, 5.94, 11.532], [6.418, 3.913, 7.109], [10.377, 4.962, 6.576], [2.784, 7.264, 5.685], [4.499, 7.446, 10.696], [9.397, 7.327, 11.941], [7.463, 8.776, 10.814], [2.422, 4.432, 19.752], [0.256, 6.779, 8.907], [5.045, 1.826, 11.9], [3.729, 8.352, 14.676], [2.973, 2.084, 6.988], [9.481, 7.774, 9.297], [0.846, 8.879, 5.342], [9.057, 5.124, 10.76], [8.918, 4.305, 6.331], [3.127, 10.474, 16.89], [3.701, 0.461, 24.799], [10.32, 7.458, 23.335], [6.187, 2.209, 23.035], [6.598, 5.785, 20.818], [6.184, 5.708, 23.042], [2.676, 7.412, 20.177], [0.597, 9.295, 19.127], [8.662, 2.057, 19.994], [9.15, 7.854, 17.486], [5.541, 5.952, 19.126], [0.935, 9.207, 23.043], [7.803, 5.498, 14.046], [0.933, 5.709, 23.048], [9.617, 7.819, 19.385], [9.221, 0.395, 17.372], [2.408, 2.209, 24.427], [4.774, 0.352, 19.221], [8.949, 3.957, 24.804], [8.91, 2.214, 22.84], [1.807, 6.689, 15.242], [8.57, 9.658, 19.884], [3.663, 2.216, 22.843], [5.539, 7.437, 21.324], [10.32, 3.958, 23.332], [9.695, 3.884, 19.465], [7.386, 2.842, 17.135], [6.083, 4.247, 17.943], [6.83, 2.339, 20.848], [6.185, 9.208, 23.04], [7.694, 4.421, 19.574], [1.225, 8.662, 13.652], [3.661, 9.206, 22.846], [3.698, 3.958, 24.802], [8.907, 5.708, 22.847], [2.406, 5.707, 24.432], [1.72, 9.29, 20.903], [7.991, 7.23, 20.467], [6.93, 9.01, 20.906], [2.406, 9.207, 24.43], [9.986, 0.631, 19.387], [8.949, 0.461, 24.794], [8.948, 7.458, 24.805], [7.655, 9.207, 24.428], [0.304, 7.559, 21.223], [10.323, 0.459, 23.327], [6.508, 3.957, 24.853], [3.658, 5.708, 22.845], [7.657, 2.209, 24.424], [3.698, 7.458, 24.8], [5.073, 0.459, 23.329], [6.51, 0.46, 24.853], [1.258, 3.957, 24.859], [1.397, 5.754, 20.746], [7.655, 5.707, 24.43], [6.834, 0.542, 15.038], [2.489, 3.274, 18.15], [1.26, 0.459, 24.853], [1.258, 7.46, 24.863], [6.507, 7.459, 24.856], [3.826, 5.039, 15.103], [3.231, 10.384, 20.407], [8.884, 2.869, 14.539], [5.07, 3.958, 23.328], [8.909, 9.204, 22.845], [0.441, 2.456, 18.734], [0.359, 0.333, 21.185], [0.935, 2.21, 23.04], [5.07, 7.456, 23.329], [5.638, 2.254, 19.346], [4.172, 7.512, 18.824], [5.794, 3.992, 21.337], [1.674, 10.123, 16.435], [4.2, 0.242, 15.692], [5.649, 4.639, 14.276], [3.224, 1.259, 17.944], [6.306, 0.308, 17.747], [5.575, 2.499, 13.294], [1.813, 4.469, 16.774], [5.733, 9.092, 13.011], [7.964, 6.855, 15.925], [10.089, 0.178, 14.446], [10.508, 4.149, 21.201], [7.519, 1.067, 16.706], [9.607, 5.342, 15.982], [9.943, 9.295, 13.302], [9.388, 4.638, 14.345], [5.678, 8.964, 19.402], [5.288, 9.385, 14.857], [3.383, 6.546, 17.348], [6.306, 8.322, 15.876], [10.464, 5.838, 19.264], [7.703, 1.736, 13.231], [8.066, 10.151, 12.87], [4.296, 3.717, 17.582], [10.295, 9.368, 16.278], [9.211, 8.197, 14.692]]}, "run_times": ["melt and quench of 2 cells with the learned potential PET-MAD, 64 runs (168 atoms): 2,389 to 7,216 s each on 4 vCPUs (AMD EPYC, Intel Xeon).", "r²SCAN relaxation, 128 runs (168 atoms): 129 to 948 s each on 16 vCPUs (AMD EPYC, Intel Xeon).", "HSE06 single point, 4 runs (168 atoms): 418 to 875 s each on 16 vCPUs (AMD EPYC, Intel Xeon)."]}